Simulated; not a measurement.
{"formula": "SbCl5", "space_group": "P2_1/c", "property": "Mössbauer parameters", "of": {"nucleus": "121Sb"}, "method": {"name": "r²SCAN+rVV10", "program": "dft", "known_error": "In our tests its isomer shifts missed 16 measured ones by 0.5 mm/s on average, and its quadrupole couplings missed 83 measured ones of various elements, three of them Sb's, by 10% in the median."}, "notes": ["The parameters are for atoms at rest. Velocities are for the γ ray of 37.13 keV. The coupling is eQVzz, for the ground level's tabulated quadrupole moment Q of −543 mb (Stone, IAEA, INDC(NDS)-0833, 2021). A site's number counts its element's sites in the structure's order.", "The isomer shift is against InSb, from the density at the nucleus by a straight line that is fitted to the measured shifts of 16 sites. In our tests that line put InSb itself at +0.47 mm/s, and not at zero. How well it ranks similar crystals hasn't been tested.", "Spin–orbit coupling is left out, which can move the gradients at and beside Sb. In our tests it moved some heavy elements' by next to nothing, and Bi's in Bi₂Se₃ by over half.", "Where the asymmetry is near 1, the signs and Vzz's axis say little.", "The remaining notes are on the crystal's structure and ground state.", "In a crystal of molecules, the gap in r²SCAN+rVV10 was typically 35 to 45% narrower than by G₀W₀ in our tests."], "caution": "The crystal's structure or ground state is in some doubt; see the notes after the results.", "values": {"sites": {"Sb1": {"isomer_shift_mm_per_s": 4.28, "quadrupole_coupling_mm_per_s": 4.11, "Vzz_1e21_V_per_m2": -9.36, "asymmetry": 0.85, "Vzz_axis": "towards a neighbouring Cl"}, "Sb2": {"isomer_shift_mm_per_s": 4.23, "quadrupole_coupling_mm_per_s": 4.42, "Vzz_1e21_V_per_m2": -10.1, "asymmetry": 0.86, "Vzz_axis": "towards a neighbouring Cl"}}, "mean_isomer_shift_mm_per_s": 4.25}, "structure": {"cell": {"a": 9.493, "b": 11.783, "c": 12.185, "beta": 108.48}, "sites": [["Sb", "4e", 0.1237, 0.1318, 0.3142], ["Sb", "4e", 0.3172, 0.6288, 0.2961], ["Cl", "4e", 0.0934, 0.5144, 0.1611], ["Cl", "4e", 0.0995, 0.2458, 0.4641], ["Cl", "4e", 0.0967, 0.7468, 0.3201], ["Cl", "4e", 0.1044, 0.0182, 0.1526], ["Cl", "4e", 0.2892, 0.2443, 0.7721], ["Cl", "4e", 0.29, 0.5175, 0.4464], ["Cl", "4e", 0.289, 0.0086, 0.4407], ["Cl", "4e", 0.2957, 0.7429, 0.1352], ["Cl", "4e", 0.4771, 0.5015, 0.2511], ["Cl", "4e", 0.4849, 0.7507, 0.4209]], "relaxed_in": "r²SCAN+rVV10", "starting_structure": "a measured one from the Crystallography Open Database"}, "ground_state": {"method": "r²SCAN+rVV10", "program": "dft", "energy_above_hull_meV_per_atom": 0, "magnetic_order": "none"}, "notes_on_the_results": {"notes": ["By Löwdin's projections, Sb1's valence shell holds 1.28 s and 2.17 p electrons, of which the p orbital along the axis of Vzz holds 0.73 electrons, and the two across it 0.72 each on average; Sb2's valence shell holds 1.28 s and 2.16 p electrons, of which the p orbital along the axis of Vzz holds 0.73 electrons, and the two across it 0.72 each on average. These counts move charge from anions to cations, so they compare only between sites with like neighbours, and to about 0.03 electron. In our tests an imbalance of under 0.2 electron followed the gradient poorly. In a few test crystals an s electron was worth about −19 mm/s of shift, and a p electron +1.", "The remaining notes are on the crystal's structure and ground state.", "Only estimates put some other structures of this formula higher, so one may still be lower. They rest partly on a stored DFT result in the DFT code's r²SCAN+D4, shifted by a fit to the scale of the DFT code's r²SCAN+rVV10, and partly on a structure that a learned potential relaxed, and DFT didn't."]}, "run_times": {"this_property": ["r²SCAN+rVV10 single point with electric field gradients (48 atoms, 36 k-points): 46 s on 16 vCPUs (Intel Xeon).", "r²SCAN+rVV10 single point (48 atoms, 36 k-points): 70 s on 16 vCPUs (Intel Xeon).", "Together these used 31 vCPU-minutes."]}}